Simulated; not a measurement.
{"formula": "Ir2B3", "space_group": "P6_3/mmc", "property": "electron–phonon coupling and superconductivity", "method": {"name": "An attempt at harmonic phonons and their coupling to the electrons by linear response in r²SCAN, without spin–orbit coupling", "program": "dft", "known_error": "In our tests, several metals that have been made had an imaginary phonon in PBEsol, and of the 48 that didn't, three had one in r²SCAN."}, "structure": {"cell": {"a": 3.111, "c": 12.115}, "sites": [["Ir", "4f", "1/3", "2/3", 0.6389], ["B", "2c", "1/3", "2/3", 0.25], ["B", "4f", "1/3", "2/3", 0.0392]], "relaxed_in": "r²SCAN", "starting_structure": "a calculated one from the Alexandria database"}, "values": {"electron_phonon_coupling_lambda": null, "superconducting_temperature_K": null}, "ground_state": {"method": "r²SCAN", "program": "dft", "energy_above_hull_meV_per_atom": 64, "magnetic_order": "none"}, "notes_on_the_results": {"notes": ["No value is given. In r²SCAN it has an imaginary harmonic phonon, of 0.9i meV at q = (0.25, 0.25, 0) in the reciprocal axes of the cell that is given, which is small enough to be an error of the meshes or the functional. In that phonon, B has 71% of the atoms' mean square displacement and Ir 29%. That displacement is 78% along c and 22% in the plane of a and b. Of the mean square motion between B and its nearest neighbours (Ir and B), 13% is along the bonds and the rest across them. The interpolated phonons have a larger imaginary one, of 2.2i meV, which may be a real instability or the interpolation's fault. There were 2 runs, in which the phonons' mesh, the k-points and the Fermi surface's mesh stood for supercells of the following widths. At 12, 36 and 97 Å, a calculated phonon was imaginary, at 1.9i meV. At 12, 48 and 97 Å, a calculated phonon was imaginary, at 0.9i meV. No larger mesh was tried, by our limits on a calculation's memory and time. Spin–orbit coupling is left out, which may matter with Ir."]}, "run_times": {"this_property": ["r²SCAN single point, 2 runs (10 atoms): 8 s (128 k-points) and 19 s (1,024 k-points) on 4 vCPUs (Intel Xeon).", "r²SCAN relaxation (10 atoms, 432 k-points, 4 steps): 12 s on 4 vCPUs (Intel Xeon).", "r²SCAN DFPT electron–phonon coupling with its ground state, Boltzmann resistivity and Eliashberg equations, completed despite an imaginary phonon, 2 runs (10 atoms, 16-point q-mesh, 8,192-point fine k- and q-mesh): 13 min (432 k-points) and 15 min (1,024 k-points) on 60 vCPUs.", "Together these used 28 vCPU-hours."]}}